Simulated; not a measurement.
{"formula": "NiGaO3", "space_group": "P-1", "property": "phonon spectrum", "method": {"name": "harmonic phonons by finite displacements in r²SCAN+U", "program": "The DFT code for the forces and phonopy 4.13 for the interpolation, with our own scripts for the force constants and sums", "known_error": "In our tests of r²SCAN on magnetic insulators, mostly with a U, the highest optical frequency at Γ, without any longitudinal shift, was typically 1% from the measured one and at worst 35% (17 crystals), and the entropy, which lacks the spins' part, up to 22% too low (4)."}, "notes": ["The force constants are from frozen waves at 8 distinct wavevectors, on a superlattice that is at least 9 Å across.", "The LO–TO splitting is from Born charges and ε∞ found by perturbation theory with PBEsol+U, on the crystal as relaxed in PBEsol+U, with a U of 6.2 eV on Ni, so the longitudinal modes and the highest frequency are less sure than the rest.", "On a superlattice under 10 Å across the displacements may be off by 5% or more, since it has few of the long waves on which they rest.", "The sums over the modes are given whether or not the crystal survives to each temperature, and leave out anharmonicity, thermal expansion and the spins' part.", "An instability between the calculated wavevectors could be missed, as could a weak one to a uniform strain.", "The Debye temperature is that of a Debye spectrum with the same mean frequency, and can lie far from the usual one, which rests on the sound waves.", "The dispersion's lines are in the reciprocal axes of the conventional cell, and run from Γ up to the wave that doubles the primitive cell. A point with * is interpolated, which is least sure for the lowest branches, and can make a real mode imaginary. At ζ = 0 the longitudinal modes have their shift for that direction. On a superlattice under 10 Å across, a low mode with * can be off by half or more, as one was in our test of HfVGe.", "Wavevectors q are in the reciprocal axes of the conventional cell.", "The remaining notes are on the crystal's structure and ground state.", "In our tests on oxides, the gap in r²SCAN with a U missed measured ones by 0.5 eV on average, and was about as often too wide as too narrow.", "r²SCAN+U can choose the wrong magnetic order, or give one to a crystal that really has none."], "values": {"has_imaginary_modes": false, "highest_frequency_cm-1": 708, "optical_frequencies_at_gamma_cm-1": [173, 218, 233, 236, 252, 263, 283, 287, 331, 344, 360, 367, 381, 381, 432, 447, 453, 478, 531, 561, 570, 585, 585, 620, 650, 663, 693], "frequencies_at_zone_boundary_cm-1": {"q = (1/2, 1/2, 0)": [127, 132, 150, 156, 197, 204, 236, 255, 280, 281, 291, 296, 299, 357, 378, 407, 416, 437, 441, 446, 490, 505, 533, 584, 607, 613, 627, 659, 661, 708], "q = (0, 1/2, 0)": [129, 145, 168, 190, 196, 206, 210, 238, 243, 246, 290, 324, 336, 373, 400, 403, 418, 429, 440, 456, 487, 521, 546, 578, 599, 614, 636, 654, 669, 678], "q = (0, 1/2, 1/2)": [130, 134, 145, 156, 193, 219, 245, 258, 266, 273, 284, 327, 335, 341, 361, 383, 413, 431, 442, 477, 519, 524, 531, 540, 585, 605, 643, 655, 683, 695], "q = (1/2, 0, 1/2)": [131, 163, 166, 183, 197, 200, 210, 238, 266, 278, 287, 309, 314, 353, 377, 402, 412, 428, 451, 464, 493, 518, 552, 572, 594, 608, 634, 656, 667, 691], "q = (0, 0, 1/2)": [133, 138, 139, 147, 160, 213, 257, 259, 273, 284, 289, 327, 341, 362, 372, 394, 427, 428, 446, 455, 476, 542, 550, 570, 607, 613, 619, 640, 660, 701], "q = (1/2, 1/2, 1/2)": [136, 160, 160, 176, 182, 216, 217, 228, 262, 271, 318, 323, 335, 336, 356, 377, 423, 438, 439, 464, 510, 512, 544, 574, 583, 617, 634, 665, 666, 691], "q = (1/2, 0, 0)": [136, 138, 139, 149, 195, 223, 239, 245, 258, 265, 277, 328, 334, 352, 394, 413, 418, 428, 458, 461, 501, 516, 545, 562, 592, 600, 635, 639, 685, 704]}, "dispersion_cm-1": {"(ζ, 0, 0)": {"ζ = 0": [0, 0, 0, 173, 225, 233, 237, 252, 263, 283, 289, 331, 344, 362, 372, 381, 412, 432, 447, 475, 478, 531, 561, 570, 585, 619, 631, 650, 663, 693], "ζ = 1/4*": [74, 80, 137, 164, 198, 215, 232, 265, 270, 274, 279, 331, 334, 358, 386, 397, 413, 436, 454, 460, 483, 537, 544, 567, 590, 608, 634, 642, 676, 699], "ζ = 1/2": [136, 138, 139, 149, 195, 223, 239, 245, 258, 265, 277, 328, 334, 352, 394, 413, 418, 428, 458, 461, 501, 516, 545, 562, 592, 600, 635, 639, 685, 704]}, "(0, ζ, 0)": {"ζ = 0": [0, 0, 0, 173, 219, 233, 238, 252, 263, 283, 297, 331, 344, 360, 371, 381, 408, 432, 447, 466, 478, 536, 561, 572, 585, 618, 629, 650, 663, 693], "ζ = 1/4*": [81, 91, 137, 168, 194, 214, 233, 241, 261, 276, 295, 314, 346, 370, 380, 400, 426, 427, 445, 453, 476, 529, 552, 579, 595, 616, 631, 653, 665, 687], "ζ = 1/2": [129, 145, 168, 190, 196, 206, 210, 238, 243, 246, 290, 324, 336, 373, 400, 403, 418, 429, 440, 456, 487, 521, 546, 578, 599, 614, 636, 654, 669, 678]}, "(0, 0, ζ)": {"ζ = 0": [0, 0, 0, 173, 218, 233, 238, 252, 263, 283, 328, 331, 344, 361, 374, 381, 386, 432, 447, 459, 478, 535, 561, 577, 585, 598, 635, 650, 663, 693], "ζ = 1/4*": [70, 75, 130, 171, 190, 200, 248, 255, 276, 286, 314, 328, 347, 358, 364, 395, 402, 435, 444, 467, 472, 542, 553, 574, 586, 600, 638, 648, 662, 695], "ζ = 1/2": [133, 138, 139, 147, 160, 213, 257, 259, 273, 284, 289, 327, 341, 362, 372, 394, 427, 428, 446, 455, 476, 542, 550, 570, 607, 613, 619, 640, 660, 701]}}, "density_of_states": {"bin_width_cm-1": 40, "percent_of_modes": [0, 1, 2, 7, 7, 7, 8, 7, 6, 7, 7, 7, 4, 5, 6, 7, 7, 4]}, "mean_frequency_cm-1": 393, "mean_frequency_by_element_cm-1": {"Ni": 302, "Ga": 227, "O": 479}, "debye_temperature_of_the_mean_frequency_K": 754, "widest_gap_cm-1": 0, "zero_point_energy_meV_per_atom": 73.1, "vibrational_free_energy_meV_per_atom": {"50 K": 73, "100 K": 72, "200 K": 66, "298 K": 53, "600 K": -21, "1000 K": -174}, "vibrational_entropy_J_per_K_mol_atoms": {"50 K": 0.5, "100 K": 2.7, "200 K": 9.3, "298 K": 15.8, "600 K": 30.5, "1000 K": 42.5}, "isochoric_heat_capacity_J_per_K_mol_atoms": {"50 K": 1.4, "100 K": 5.8, "200 K": 13.8, "298 K": 18.3, "600 K": 22.9, "1000 K": 24.2}, "isochoric_specific_heat_at_298_K_J_per_g_K": 0.519, "mean_on_site_force_constant_N_per_m": {"Ni": 382, "Ga": 257, "O": 235}, "rms_displacement_along_one_axis_at_298_K_Å": {"Ni": 0.055, "Ga": 0.061, "O": 0.067}, "rms_displacement_along_one_axis_at_0_K_Å": {"Ni": 0.034, "Ga": 0.036, "O": 0.051}, "rms_displacement_by_axis_at_298_K_Å": {"Ni": {"a": 0.053, "b": 0.053, "c": 0.053}, "Ga": {"a": 0.06, "b": 0.059, "c": 0.063}, "O": {"a": 0.065, "b": 0.064, "c": 0.067}}}, "structure": {"cell": {"a": 4.871, "b": 4.927, "c": 5.187, "alpha": 62.45, "beta": 89.3, "gamma": 62.32}, "sites": [["Ni", "2i", 0.1546, 0.1928, 0.4626], ["Ga", "2i", 0.3578, 0.7831, 0.0734], ["O", "2i", 0.049, 0.0075, 0.2537], ["O", "2i", 0.2529, 0.2919, 0.7481], ["O", "2i", 0.4294, 0.3167, 0.2421]], "relaxed_in": "r²SCAN+U (U = 2.4 eV on Ni)", "starting_structure": "a calculated one from the Alexandria database"}, "ground_state": {"method": "r²SCAN+U", "program": "dft", "energy_above_hull_meV_per_atom": 113, "magnetic_order": "antiferromagnetic"}, "notes_on_the_results": {"notes": ["The optical frequencies at Γ are without the shift of the longitudinal modes, which takes none above the highest.", "The zone's boundary is listed only where a wave doubles the cell. The softest mode there has 79% of its kinetic energy on Ga and 14% on O. Ga moves furthest.", "The spectrum has no gap wider than 6 cm⁻¹.", "The forces are those of its calculated antiferromagnetic order at 0 K."]}, "run_times": {"this_property": ["r²SCAN+U single point, 145 runs (spin-polarised): from 62 s (20 atoms, 320 k-points) to 4.0 min (40 atoms, 160 k-points) on 16 vCPUs, summing to 5.5 h.", "PBEsol+U single point, 6 runs (20 atoms, spin-polarised): from 8 s (32 k-points, light settings) to 1.8 min (256 k-points) on 4 vCPUs, summing to 3.2 min.", "PBEsol+U search for the lowest filling of the orbitals, 2 runs (20 atoms, 18 k-points, spin-polarised, light settings): 6 to 15 s each on 4 vCPUs.", "PBEsol+U relaxation (20 atoms, 108 k-points, spin-polarised, 7 steps): 1.7 min on 4 vCPUs (Intel Xeon 6975P-C).", "PBEsol+U single point with band energies, 2 runs (20 atoms, 224 k-points, spin-polarised): 68 s (bands at 60 k-points) and 84 s (bands at 359 k-points) on 4 vCPUs.", "PBEsol+U single point with band energies (20 atoms, 224 k-points, bands at 30 k-points, spin-polarised): 3 s on one H100 GPU.", "PBEsol+U DFPT permittivity and Born charges with their ground state (20 atoms, 224 k-points, 600-point k-mesh for the field's response in a reduced basis, spin-polarised): 8.7 min on one H100 GPU.", "phonopy, phonon spectrum and thermal properties from given force constants (10 atoms): 6 s on 4 vCPUs (AMD EPYC).", "phonopy, phonon density of states from given force constants (10 atoms): 4 s on 4 vCPUs (AMD EPYC).", "phonopy, phonon dispersion from given force constants (10 atoms): 2 s on 4 vCPUs (AMD EPYC).", "Together these used 89 vCPU-hours and 8.8 min of an H100."]}}